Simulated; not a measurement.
{"formula": "La2TiVN5", "space_group": "Cmc2_1", "property": "effective masses", "method": {"name": "r²SCAN without spin–orbit coupling or phonons, as the bare bands' conductivity masses, averaged over each edge's carriers at 300 K", "program": "The DFT code and BoltzTraP2 26.3.1", "known_error": "In our tests against HSE06 with spin–orbit coupling, r²SCAN's mean masses were 8% off for the electrons of 12 semiconductors and 13% off for the holes of nine, which were mostly too light."}, "notes": ["A carrier's mass is the harmonic mean over directions.", "The distance to the next band is the least at one k-point, among the states within 0.1 eV of the edge.", "Coordinates of k are in the reciprocal axes of the conventional cell."], "values": {"electron_mass_mₑ": 0.74, "electron_masses_by_direction_mₑ": {"along a": 0.47, "along c": 0.65, "along b": 2.7}, "electron_density_of_states_mass_mₑ": 0.86, "effective_density_of_conduction_states_at_300_K_per_cm3": 2e+19, "conduction_bottom_at": "zone-boundary point k = (0, 1, 0)", "distance_to_the_next_conduction_band_eV": 0.6, "hole_mass_mₑ": 0.95, "hole_masses_by_direction_mₑ": {"along c": 0.72, "along a": 1.1, "along b": 1.2}, "hole_density_of_states_mass_mₑ": 0.91, "effective_density_of_valence_states_at_300_K_per_cm3": 2.2e+19, "valence_top_at": "Γ", "distance_to_the_next_valence_band_eV": 0.33}, "structure": {"cell": {"a": 3.32, "b": 14.193, "c": 10.419}, "sites": [["La", "4a", 0, 0.1173, 0], ["La", "4a", 0, 0.1345, 0.358], ["Ti", "4a", 0, 0.21, 0.6479], ["V", "4a", 0, 0.4431, 0.2375], ["N", "4a", 0, 0.0399, 0.6583], ["N", "4a", 0, 0.2924, 0.0272], ["N", "4a", 0, 0.3231, 0.2909], ["N", "4a", 0, 0.3386, 0.6711], ["N", "4a", 0, 0.4979, 0.8839]], "relaxed_in": "r²SCAN", "starting_structure": "a calculated one from the Alexandria database"}, "ground_state": {"method": "r²SCAN", "program": "dft", "energy_above_hull_meV_per_atom": 27, "magnetic_order": "none"}, "notes_on_the_results": {"notes": ["The remaining notes are on the crystal's structure and ground state.", "At its size, the gap in r²SCAN is typically 20 to 40% too narrow, by our tests, and can be under half the real one."]}, "run_times": {"this_property": ["r²SCAN single point with band energies, 5 runs (18 atoms, 81 k-points): from 13 s (bands at 54 k-points) to 32 s (bands at 320 k-points) on 16 vCPUs (AMD EPYC), summing to 2.1 min.", "r²SCAN single point with band energies (18 atoms, 81 k-points, bands at 21 k-points): 38 s on 4 vCPUs (AMD EPYC).", "BoltzTraP2, band interpolation and Boltzmann transport (18 atoms, 5 bands, 458 irreducible k-points): 17 s on 4 vCPUs (AMD EPYC).", "Together these used 37 vCPU-minutes."]}}